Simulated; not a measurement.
{"formula": "YCu4Ge2", "space_group": "Cmmm", "property": "Bader charges", "method": {"name": "r²SCAN, with Bader's analysis of the density", "program": "our DFT code", "known_error": "In our tests on over 100 crystals, our DFT code's and VASP's mean charges of an element differed by 0.01 e in the median, and by about 0.3 e at most, in perchlorates, where our DFT code's match a calculation with all the electrons."}, "notes": ["A Bader charge is not an oxidation state: in a salt it's usually smaller, and in an alloy it also counts how the atoms share the space.", "Our own script averages the atoms' charges, and gives any maximum of the density on a bond between two like atoms of a non-metal or metalloid to those atoms.", "Electrons between the atoms, as in an electride, count as an atom's unless the density has a maximum there."], "values": {"mean_charges_e": {"Y": 1.71, "Cu": -0.11, "Ge": -0.63}, "mean_basin_volumes_Å3": {"Y": 15.6, "Cu": 13.3, "Ge": 19.0}}, "structure": {"cell": {"a": 4.009, "b": 13.29, "c": 4.012}, "sites": [["Y", "2a", 0, 0, 0], ["Cu", "4i", 0, 0.3081, 0], ["Cu", "4j", 0, 0.1912, 0.5], ["Ge", "4j", 0, 0.406, 0.5]], "relaxed_in": "r²SCAN", "starting_structure": "a guess, made by putting other elements into a known structure and scaling its cell"}, "ground_state": {"method": "r²SCAN", "program": "our DFT code", "energy_above_hull_meV_per_atom": 57, "magnetic_order": "none"}, "notes_on_the_results": {"notes": ["The remaining notes are on the crystal's structure and ground state.", "Another structure of this formula, one from Alexandria in space group P4_2/mnm, lies 15 meV per atom below the crystal."]}, "run_times": {"this_property": ["Our DFT code, r²SCAN single point with Bader charges (7 atoms, 768 k-points): 47 s on 4 vCPUs (Intel Xeon)."]}}